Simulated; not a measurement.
{"formula": "LiVS2", "space_group": "P-3m1", "property": "pair of antisites", "of": {"defect": "Li and V on each other's sites", "charge": 0}, "method": {"name": "r²SCAN supercell, relaxed in a fixed cell", "program": "dft", "known_error": "It wasn't checked against measurement; in our tests larger cells changed it by up to 0.52 eV, and may change it by more where the two atoms aren't neighbours or leave their sites."}, "notes": ["Two nearby atoms of unlike elements, from among Li and V, were exchanged in an antiferromagnetic supercell of 64 atoms that repeats every 11.0 Å, and all atoms were relaxed in the fixed cell.", "The remaining notes are on the crystal's structure and ground state.", "r²SCAN can give a metal moments that are too large, or that the real one lacks, and can choose the wrong order."], "caution": "The crystal's structure or ground state is in some doubt; see the notes after the results.", "values": {"energy_to_exchange_two_nearby_atoms_eV": 1.06}, "structure": {"cell": {"a": 3.454, "c": 6.105}, "sites": [["Li", "1a", 0, 0, 0], ["V", "1b", 0, 0, 0.5], ["S", "2d", "1/3", "2/3", 0.2693]], "relaxed_in": "r²SCAN", "starting_structure": "a measured one from the Crystallography Open Database"}, "ground_state": {"method": "r²SCAN", "program": "dft", "energy_above_hull_meV_per_atom": 0, "magnetic_order": "antiferromagnetic", "kind_of_order_is_decided_in_this_method": false}, "notes_on_the_results": {"notes": ["The pair is Li–V (3.05 Å), whose exchange takes 1.06 eV.", "The mean distance to the atoms that were nearest to each site goes from 2.58 to 2.52 Å with V on Li's site (6 S) and from 2.44 to 2.50 Å with Li on V's site (6 S).", "The exchanged atoms' moments: V +2.0 μB, against +1.6 on its own site. Each is counted in a sphere whose size follows the atom's shortest bond, so part of a change can come from that. It has a net moment of 0.81 μB.", "The swap is set against the supercell relaxed without it, which lies 0.12 eV under the undistorted crystal. A learned potential (PET-OMat) finds the crystal itself ready to distort, as DFT does, so DFT started from the undistorted crystal. Other minima weren't looked for, and one may be lower.", "The remaining notes are on the crystal's structure and ground state.", "The magnetic order is undecided, since the states that were compared may fill their orbitals differently.", "In its magnetic order, a distortion strains the crystal by up to 1.0%, which is averaged out in the structure that is given.", "The ground state's bands, in r²SCAN, touch or overlap only slightly, and that functional can close a real gap."]}, "run_times": {"this_property": ["The learned potential PET-OMat, relaxations of a supercell with an antisite pair (64 atoms, 1 defect position): 31 s on 16 vCPUs (AMD EPYC).", "r²SCAN relaxation in a fixed cell, 2 runs (64 atoms, 16 k-points, spin-polarised): 2.0 min (8 steps) and 2.3 min (10 steps) on 16 vCPUs (AMD EPYC).", "r²SCAN single point, 4 runs (spin-polarised): from 22 s (8 atoms, 1,440 k-points) to 7.0 min (64 atoms, 180 k-points) on 16 vCPUs, summing to 14 min.", "r²SCAN single point (8 atoms, 128 k-points, spin-polarised): 12 s on 4 vCPUs (AMD EPYC).", "Together these used 5.1 vCPU-hours.", "Its runs, timed or not, include those on the perfect crystal."]}}